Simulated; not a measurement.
{"formula": "AgMg2AlSe4", "space_group": "I-42m", "property": "relaxed structure and formation energy", "method": {"name": "r²SCAN+rVV10", "program": "dft", "known_error": "On compounds with a large volume per atom in our tests, it missed measured formation enthalpies by 0.06 eV per atom and volumes by 1.7% on average. Its competing phases and elements may have used any of our builds. Put on one zero, their energies agreed within 0.13 meV per atom in nine of ten, but about one magnetic run in fifty ended in another state."}, "notes": ["A learned potential took the relaxation's first steps, and DFT finished it. No distortion of lower symmetry was looked for, except any that an order of spins or orbitals brings, so the crystal may be unstable against one.", "The hull is built from a list of measured and predicted phases of these elements, in the same method. Most of those were relaxed by a learned potential and then loosely by DFT, which in a few left the potential's cell as it was.", "In our tests the cohesive energies of 22 transition metals missed by 0.4 eV per atom on average, and a compound carries its elements' errors in proportion.", "The formation energy is relative to fcc Ag, hcp Mg, fcc Al and trigonal Se.", "Our list of phases has no other structure of this formula, so none was compared.", "r²SCAN+rVV10 puts Cu's and Ag's filled d levels too high, so such a compound's gap is typically 0.6 to 1.1 eV too narrow, and can close."], "structure": {"cell": {"a": 5.972, "c": 11.287}, "sites": [["Ag", "2a", 0, 0, 0], ["Mg", "4d", 0, 0.5, 0.25], ["Al", "2b", 0, 0, 0.5], ["Se", "8i", 0.2305, 0.2305, 0.3775]], "relaxed_in": "r²SCAN+rVV10", "before_relaxation": {"source": "a calculated one from the Alexandria database", "space_group": "I-42m", "cell": {"a": 6.044, "c": 11.441}, "sites": [["Ag", "2a", 0, 0, 0], ["Mg", "4d", 0, 0.5, 0.25], ["Al", "2b", 0, 0, 0.5], ["Se", "8i", 0.2303, 0.2303, 0.3777]]}}, "values": {"formation_energy_eV_per_atom": -1.082, "energy_above_hull_meV_per_atom": 10, "cohesive_energy_eV_per_atom": 3.75, "band_gap_eV": 2.38, "gap_is_direct": false, "least_direct_gap_eV": 2.45, "density_g_per_cm3": 4.12, "volume_Å3_per_atom": 25.16, "magnetic_order": "none", "dimensions_of_bonding": 3, "is_polar": false, "nearest_neighbours_Å": {"Al–Se": 2.39, "Mg–Se": 2.56, "Ag–Se": 2.66}, "neighbours": {"Ag": "4 Se at 2.66 Å [AgSe₄ tetrahedron, angles 106 to 117°]", "Mg": "4 Se at 2.56 Å [MgSe₄ tetrahedron]", "Al": "4 Se at 2.39 Å [AlSe₄ tetrahedron]", "Se": "1 Al at 2.39 Å, 2 Mg at 2.56 Å and 1 Ag at 2.66 Å"}, "lowest_mixture_of_other_formulas": [{"formula": "MgSe", "space_group": "Fm-3m", "share_of_atoms": 0.5, "formation_energy_eV_per_atom": -1.473, "structure_is_from": "the Materials Project"}, {"formula": "AgAlSe2", "space_group": "I-42d", "share_of_atoms": 0.5, "formation_energy_eV_per_atom": -0.712, "structure_is_from": "the Materials Project"}], "energy_above_that_mixture_meV_per_atom": 10}, "notes_on_the_results": {"notes": ["Through its 4 Se, Ag shares corners with 8 Mg and 4 Al. Through its 4 Se, Mg shares corners with 4 Ag, 4 Mg (Mg–Se–Mg 111°) and 4 Al. Through its 4 Se, Al shares corners with 4 Ag and 8 Mg.", "No moments survive from a start with parallel spins.", "The band gap is indirect, from a point near k = (0.57, 0, 0) to Γ. The least direct gap lies at Γ. Here k is in the reciprocal axes of the conventional cell."]}, "run_times": {"relaxation_and_ground_state": ["The learned potential PET-MAD, first guess at the structure, which DFT may not use (8 atoms): 13 s on 4 vCPUs (AMD EPYC).", "r²SCAN+rVV10 single point, 2 runs (8 atoms): 8 s (200 k-points) and 12 s (75 k-points, spin-polarised) on 4 vCPUs.", "r²SCAN+rVV10 relaxation (8 atoms, 75 k-points, 5 steps): 22 s on 4 vCPUs (Intel Xeon Platinum 8175M).", "r²SCAN+rVV10 single point with band energies, 2 runs (8 atoms, 75 k-points): 7 s (bands at 10 k-points) and 8 s (bands at 50 k-points) on 4 vCPUs.", "Together these used 4.7 vCPU-minutes."]}}